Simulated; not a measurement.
{"formula": "CrZr3S8", "space_group": "R-3m", "property": "band gap", "method": {"name": "HSE06, without phonons or spin–orbit coupling", "program": "dft", "known_error": "In our tests HSE06 left no gap in two magnets that are measured to have one of about 1 eV or more."}, "notes": ["The calculation keeps the crystal's symmetry, so it could miss a gap that needs orbitals or charges to order, or atoms to pair.", "The remaining notes are on the crystal's structure and ground state.", "Without a U, r²SCAN+rVV10 can turn an insulating sulfide or selenide with moments into a metal, as r²SCAN did GaV₄S₈ in our tests, though most such metals had no gap in HSE06 either.", "r²SCAN+rVV10 can give a metal moments that are too large, or that the real one lacks, and can choose the wrong order."], "caution": "The crystal's structure or ground state is in some doubt; see the notes after the results.", "structure": {"cell": {"a": 7.206, "c": 17.579}, "sites": [["Cr", "3a", 0, 0, 0], ["Zr", "9e", 0.5, 0, 0], ["S", "6c", 0, 0, 0.2494], ["S", "18h", 0.1591, 0.8409, 0.0802]], "relaxed_in": "r²SCAN+rVV10", "starting_structure": "a guess, made by putting other elements into a known structure and scaling its cell"}, "values": {"band_gap_eV": 0.0}, "ground_state": {"method": "r²SCAN+rVV10", "program": "dft", "energy_above_hull_meV_per_atom": 114, "band_gap_eV": 0.0, "magnetic_order": "antiferromagnetic", "kind_of_order_is_decided_in_this_method": false}, "notes_on_the_results": {"notes": ["The remaining notes are on the crystal's structure and ground state.", "The crystal's relaxation moved far from the starting structure.", "The crystal's relaxation began in space group C2/m with 12 atoms in the primitive cell, and ended within 0.03 Å of the higher symmetry of space group R-3m.", "The magnetic order is undecided, since the lowest states are too close to rank with confidence.", "The ground state's Fermi level lies about 0.3 eV below a gap of about 1.1 eV, with 2 holes between them for every 24 atoms."]}, "run_times": {"this_property": ["HSE06 single point with band energies, 2 runs (24 atoms, 32 k-points, bands at 7 k-points, spin-polarised): 11 to 12 min each on 32 vCPUs (AMD EPYC).", "PBEsol+U single point, 6 runs (24 atoms, 4 k-points, spin-polarised): 11 to 16 s each on 4 vCPUs (AMD EPYC), summing to 77 s.", "PBEsol+U search for the lowest filling of the orbitals (24 atoms, 4 k-points, spin-polarised, light settings): 8 s on 4 vCPUs (AMD EPYC).", "Together these used 12 vCPU-hours."]}}